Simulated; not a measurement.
{"formula": "RbKCdH4", "space_group": "Cmcm", "property": "relaxed structure and formation energy", "method": {"name": "r²SCAN", "program": "dft", "known_error": "On compounds other than oxides and halides in our tests, it missed measured formation enthalpies by 0.06 eV per atom and volumes by 1.6% on average. Its competing phases and elements may have used any of our builds. Put on one zero, their energies agreed within 0.13 meV per atom in nine of ten, but about one magnetic run in fifty ended in another state."}, "notes": ["A learned potential took the relaxation's first steps, and DFT finished it. No distortion of lower symmetry was looked for, except any that an order of spins or orbitals brings, so the crystal may be unstable against one.", "The hull is built from a list of measured and predicted phases of these elements, in the same method. Most of those were relaxed by a learned potential and then loosely by DFT, which in a few left the potential's cell as it was.", "The formation energy leaves out zero-point energy, which matters with so much hydrogen.", "A label such as H1 counts that element's sites, in the structure's order.", "The formation energy is relative to bcc Rb, bcc K, hcp Cd and H₂ molecules.", "Our list of phases has no other structure of this formula, so none was compared.", "The gap in r²SCAN is typically 20 to 30% too narrow, by our tests."], "structure": {"cell": {"a": 6.268, "b": 10.743, "c": 8.481}, "sites": [["Rb", "4c", 0, 0.3118, 0.25], ["K", "4a", 0, 0, 0], ["Cd", "4c", 0, 0.6549, 0.25], ["H", "8f", 0, 0.2444, 0.578], ["H", "8g", 0.2379, 0.5545, 0.25]], "relaxed_in": "r²SCAN", "before_relaxation": {"source": "a calculated one from the Alexandria database", "space_group": "Cmcm", "cell": {"a": 6.295, "b": 10.748, "c": 8.435}, "sites": [["Rb", "4c", 0, 0.3129, 0.25], ["K", "4a", 0, 0, 0], ["Cd", "4c", 0, 0.6549, 0.25], ["H", "8f", 0, 0.2438, 0.5756], ["H", "8g", 0.2386, 0.5534, 0.25]]}}, "values": {"formation_energy_eV_per_atom": -0.22, "energy_above_hull_meV_per_atom": 17, "cohesive_energy_eV_per_atom": 1.94, "band_gap_eV": 3.43, "gap_is_direct": false, "least_direct_gap_eV": 3.62, "density_g_per_cm3": 2.8, "volume_Å3_per_atom": 20.4, "magnetic_order": "none", "dimensions_of_bonding": 3, "is_polar": false, "nearest_neighbours_Å": {"Cd–H": 1.82, "K–H": 2.71, "Rb–H": 2.87}, "neighbours": {"Rb": "6 H (2 at 2.87, 2 at 3.00 and 2 at 3.22 Å)", "K": "6 H (2 at 2.71 and 4 at 2.75 Å) [KH₆ octahedron, angles 74 to 106°]", "Cd": "4 H (2 at 1.82 and 2 at 1.84 Å) [CdH₄ tetrahedron]", "H1": "1 Cd at 1.82 Å, 1 K at 2.71 Å and 1 Rb at 2.87 Å", "H2": "1 Cd at 1.84 Å, 2 K at 2.75 Å and 2 Rb at 3.00 and 3.22 Å"}, "shortest_distances_of_other_pairs_Å": {"Rb–Cd": 3.56, "Rb–K": 3.96}, "lowest_mixture_of_other_formulas": [{"formula": "K2CdH4", "space_group": "Pnma", "share_of_atoms": 0.5, "formation_energy_eV_per_atom": -0.235, "structure_is_by_analogy": true}, {"formula": "Rb2CdH4", "space_group": "Pnma", "share_of_atoms": 0.5, "formation_energy_eV_per_atom": -0.239, "structure_is_by_analogy": true}], "energy_above_that_mixture_meV_per_atom": 17}, "notes_on_the_results": {"notes": ["No moments survive from a start with parallel spins.", "The band gap is indirect, from Γ to the zone-boundary point k = (0, 1, 0). The least direct gap lies at the zone-boundary point k = (0, 1, 0). Here k is in the reciprocal axes of the conventional cell."]}, "run_times": {"relaxation_and_ground_state": ["The learned potential PET-MAD, first guess at the structure, which DFT may not use (14 atoms): 13 s on 4 vCPUs (AMD EPYC).", "r²SCAN single point, 2 runs (14 atoms): 17 s (144 k-points) and 26 s (45 k-points, spin-polarised) on 4 vCPUs (Intel Xeon).", "r²SCAN relaxation (14 atoms, 45 k-points, 5 steps): 28 s on 4 vCPUs (Intel Xeon).", "r²SCAN single point with band energies (14 atoms, 45 k-points, bands at 56 k-points): 6 s on 16 vCPUs (Intel Xeon).", "r²SCAN single point with band energies (14 atoms, 45 k-points, bands at 8 k-points): 13 s on 4 vCPUs (Intel Xeon).", "Together these used 8.1 vCPU-minutes."]}}